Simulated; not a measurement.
{"formula": "ZnIn4P4S", "space_group": "R3m", "property": "surface energy and band edges", "of": {"face": "(0 1 -1 20)", "terminations": ["ZnIn4P4S, with ZnIn4P4S at 2.05 Å beneath it as cut", "ZnIn4P4S, with ZnIn4P4S at 2.05 Å beneath it as cut"]}, "method": {"name": "r²SCAN+rVV10 on a slab, with HSE06 for the band edges that are marked so", "program": "dft", "known_error": "In our tests on ten faces, ionisation energies were on average 0.4 eV off in HSE06 and 0.8 in r²SCAN, and up to 1.1 and 1.7 too low (MgO), and seven faces' affinities 0.3 and 0.4 eV off on average, and up to 0.9 and 1.2; the surface energy is untested."}, "notes": ["The cut breaks 5.9 In–P (2.52 to 2.56 Å), 0.8 In–S (2.51 Å), 0.8 Zn–P (2.31 Å) and 0.8 Zn–S (2.49 Å) bonds per nm², for the two new faces together.", "The slab's two sides end in the same planes, but their atoms may lie differently, so its energy and stress are their means, and any pair of numbers has one for each.", "The slab is bare and stoichiometric. A learned potential (PET-OMat) chose its cut and starting positions, from which r²SCAN+rVV10 relaxed it, with its middle held. A reconstruction may have been missed."], "caution": "The crystal's structure or ground state is in some doubt; see the notes after the results.", "values": {"mean_surface_energy_J_per_m2": 0.79, "ionisation_energy_eV": [5.18, 5.36], "electron_affinity_eV": [4.2, 4.37], "ionisation_energy_hse06_eV": [5.36, 5.55], "electron_affinity_hse06_eV": [3.98, 4.17], "mean_tensile_surface_stress_averaged_over_directions_N_per_m": 0.6, "outer_atoms_move_out_from_slab_middle_A": [{"P": 0.25, "In": -0.41, "Zn": -0.52, "S": -0.02}, {"P": 0.26, "In": -0.38, "Zn": -0.69, "S": -0.22}]}, "structure": {"cell": {"a": 4.113, "c": 50.026}, "sites": [["Zn", "3a", 0, 0, 0], ["In", "3a", 0, 0, 0.2001], ["In", "3a", 0, 0, 0.3966], ["In", "3a", 0, 0, 0.6015], ["In", "3a", 0, 0, 0.7983], ["P", "3a", 0, 0, 0.0461], ["P", "3a", 0, 0, 0.2513], ["P", "3a", 0, 0, 0.4478], ["P", "3a", 0, 0, 0.8495], ["S", "3a", 0, 0, 0.6516]], "relaxed_in": "r²SCAN+rVV10", "starting_structure": "a calculated one, made by putting other elements into a structure from the Materials Project or the Crystallography Open Database and relaxing it with the learned potential PET-OMat", "slab": {"atoms": 80, "thickness_A": 16.4, "surface_cell": {"a": 4.11, "b": 29.02, "gamma": 90.0}}}, "ground_state": {"method": "r²SCAN+rVV10", "program": "dft", "energy_above_hull_meV_per_atom": 38, "magnetic_order": "none"}, "notes_on_the_results": {"notes": ["The remaining notes are on the crystal's structure and ground state.", "At its size, the gap in r²SCAN+rVV10 is typically 20 to 40% too narrow, by our tests, and can be under half the real one."]}, "run_times": {"this_property": ["The learned potential PET-OMat, first guess at the structure, which DFT may not use (10 atoms): 7 s on 4 vCPUs (AMD EPYC).", "The learned potential PET-OMat, screening and relaxations of candidate slabs, 4 runs (at most 128 atoms): from 41 s (1 face) to 7.3 min (14 faces) on 16 vCPUs, summing to 12 min.", "r²SCAN+rVV10 relaxation in a fixed cell, 4 runs (cell with vacuum): from 44 s (50 atoms, 8 k-points, 4 steps) to 99 s (80 atoms, 8 k-points, 6 steps) on 16 vCPUs (AMD EPYC), summing to 4.7 min.", "r²SCAN+rVV10 single point, 24 runs: from 11 s (20 atoms, 80 k-points) to 8.3 min (100 atoms, 28 k-points, cell with vacuum) on 16 vCPUs (AMD EPYC), summing to 58 min.", "r²SCAN+rVV10 single point (10 atoms, 136 k-points): 27 s on 4 vCPUs (AMD EPYC).", "r²SCAN+rVV10 single point with band energies, 2 runs (80 atoms, cell with vacuum): 2.4 min (7 k-points, bands at 15 k-points) and 2.7 min (8 k-points, bands at 17 k-points) on 16 vCPUs (AMD EPYC).", "r²SCAN+rVV10 single point with band energies (10 atoms, 100 k-points, bands at 1 k-point): 11 s on 4 vCPUs (AMD EPYC).", "HSE06 single point, 3 runs: from 20 s (10 atoms, 100 k-points) to 2.7 min (50 atoms, 4 k-points, cell with vacuum) on 16 vCPUs (AMD EPYC), summing to 5.1 min.", "Together these used 23 vCPU-hours.", "These runs were for 8 cuts of its faces together."]}}